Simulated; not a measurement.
{"material": "amorphous SiO₂/largely crystalline HfO₂ with an oxide layer of 50% Ba and 50% Y", "family": "dipole layers between amorphous silica and largely crystalline hafnia", "design": {"dopant": "Y", "codopant": "Ba", "share": 50}, "added_cations_1e14_per_cm2": {"Ba": 3.63, "Y": 3.63}, "method": "Learned potentials made this structure. NEP89 quenched the two films, and PET-MAD relaxed them, and then, with every mass set to 25 u, melted the middle of the stack at 5000 K, held it at 3200 K for 4.5 ps, cooled it to 1400 K in 9 ps and then to 100 K, and relaxed it. r²SCAN at 500 eV (PAW, Γ point, dipole correction) then relaxed it for up to 12 steps, towards 0.12 eV/Å. Atoms tagged 0 stayed where the potentials put them, and those tagged 2 moved as one body. The undoped stacks' and crystalline oxides' values were calculated beforehand in the DFT code, with the same PAW files. A threshold shift is the vacuum step of a blank, which is the same stack with a layer of HfO₂, less this stack's.", "check_against_measurements": "This method missed its check: for six elements, differences between mean shifts were 0.32 V off, where 0.25 was allowed and predicting no change gives 0.44. That supports a large change's direction, and not its size. The other quantities are unchecked. No measured shift was compared for Ba. Measured with Y alone, in other stacks: −0.14 V for 0.1 nm of its oxide, and −0.22 V for 0.7 nm (Zheng et al., IEEE Transactions on Electron Devices, 2022).", "limits": "There is no silicon channel, gate metal or fixed charge, and the layer was put at the interface by hand. The potentials have no explicit long-range electrostatics. PET-MAD's energies favour large dipoles more than r²SCAN's do, so it probably exaggerates differences between layers. The slab's free faces can set its gap. The melt's height is fixed by an assumed volume for each oxide, which the added thickness mostly repeats.", "note": "This is one small glass. Its step scatters from glass to glass by 0.6 to 1.2 V, depending on the layer, so only the mean of many is a prediction. A state's shares are as the DFT code divides it among the atoms, and another division would give other shares.", "zero_of_the_shifts": "The blank only adds HfO₂ to HfO₂, which should shift nothing, yet its vacuum step lies 0.26 ± 0.05 V from that of the stack with no layer, for an unknown cause. So the zero of these shifts is unsure by about that much, and those from the blank were mostly more negative than the measured ones.", "threshold_shift_of_all_cells_V": {"mean": -1.091, "standard_error": 0.063, "cells": 128, "mean_from_the_stack_with_no_layer": -0.827}, "r2SCAN": {"vacuum_step_hafnia_less_silica_eV": 0.166, "slab_gap_eV": 3.721, "highest_filled_state_shares": {"Si": 0.01, "O": 0.91, "Hf": 0.03, "Y": 0.01, "Ba": 0.04}, "lowest_empty_state_shares": {"Si": 0.22, "O": 0.64, "Hf": 0.0, "Y": 0.05, "Ba": 0.09}, "threshold_shift_V": -1.694, "largest_force_left_eV_per_angstrom": 0.103, "dopants": {"Ba": {"effective_coordination_number": 4.84, "oxygen_bond_angstrom": 2.696, "share_of_its_oxygens_on_Si": 0.79, "share_of_its_oxygens_on_Hf": 0.26}, "Y": {"effective_coordination_number": 5.02, "oxygen_bond_angstrom": 2.228, "share_of_its_oxygens_on_Si": 0.53, "share_of_its_oxygens_on_Hf": 0.47}}, "Si_O_Si_bridges": 41, "oxygens_on_one_Si": 14, "O_O_bonds": 0}, "structure_from_the_learned_potentials": {"cell_angstrom": [10.5, 10.5, 30.0], "elements": "Si O O O O O O O O O Si O Si O O Si Si Si O O O O Si O O O O O Si O O Si O O O Si Si O O O O O O O O Si O Si O O Si Si Si O Si Si Si Si O O Si O O Si O O O Si O O Si O O O Hf Hf Hf O O Hf Hf O O O O Hf O O O Hf O O Hf O O O Hf O O Hf Hf Hf O Hf O O O O Hf O Hf O O O Hf Hf O O O O Hf O Hf O Hf O O O O Hf O O O O O O O Hf O O O O Hf Hf O O Y Y O Ba O O Ba O O Y Ba Ba Y O O O", "tags": "101111111000101100001001001001001111110001001000101111111000110011000111211211111111222211121212121221211221222221112122212122121222112111211222111111111111111111", "positions_angstrom": [[8.822, 5.394, 10.887], [1.604, 3.578, 8.826], [9.093, 1.578, 9.866], [1.441, 4.193, 11.462], [7.844, 2.851, 15.813], [8.182, 9.654, 10.037], [8.134, 7.956, 14.978], [7.58, 4.835, 11.647], [9.825, 0.101, 11.835], [5.848, 6.997, 9.188], [1.526, 3.075, 7.292], [8.261, 9.441, 5.561], [10.178, 1.453, 11.074], [1.726, 1.472, 7.227], [10.468, 8.363, 10.797], [0.682, 6.974, 11.229], [8.939, 3.014, 6.207], [4.393, 4.19, 7.234], [9.164, 0.213, 7.684], [5.529, 4.785, 6.176], [4.102, 1.367, 14.128], [5.599, 0.946, 6.39], [9.341, 0.075, 6.067], [1.211, 1.412, 10.519], [7.541, 5.536, 7.746], [2.897, 3.779, 6.629], [5.916, 3.666, 14.254], [0.413, 10.182, 5.805], [8.28, 0.438, 9.005], [3.786, 5.441, 13.292], [4.138, 5.215, 8.467], [7.196, 8.347, 6.193], [1.155, 6.151, 9.867], [8.185, 8.786, 12.506], [3.373, 7.737, 8.852], [2.534, 1.17, 13.9], [2.962, 9.28, 8.854], [9.96, 6.098, 11.899], [1.435, 9.415, 8.045], [3.192, 10.084, 6.157], [8.231, 4.339, 5.504], [10.113, 2.531, 12.29], [5.116, 2.912, 7.93], [6.744, 0.899, 8.72], [8.384, 6.69, 9.925], [7.1, 5.345, 6.186], [7.702, 2.66, 7.231], [7.386, 6.855, 8.689], [2.865, 9.865, 10.341], [7.171, 6.848, 5.506], [0.885, 4.534, 9.949], [4.319, 6.509, 9.347], [0.806, 3.54, 12.826], [9.76, 4.37, 9.962], [2.562, 0.763, 11.174], [9.198, 9.224, 11.306], [8.943, 9.082, 14.12], [1.708, 10.411, 6.788], [7.702, 8.119, 7.723], [9.097, 1.572, 5.416], [6.485, 3.775, 15.807], [10.448, 8.645, 13.912], [4.488, 10.1, 8.386], [6.295, 1.896, 7.528], [3.964, 6.029, 10.821], [3.908, 1.636, 11.24], [5.653, 8.899, 6.211], [4.717, 10.113, 6.777], [10.487, 3.394, 6.718], [4.594, 7.9, 12.52], [3.57, 6.682, 12.283], [1.966, 7.122, 12.212], [4.661, 5.932, 24.584], [1.089, 5.936, 20.903], [4.928, 9.189, 18.355], [6.1, 9.435, 23.057], [10.47, 2.402, 19.046], [0.111, 1.967, 17.114], [5.409, 2.962, 16.771], [7.232, 0.681, 20.339], [2.519, 7.736, 20.424], [6.291, 8.996, 16.959], [3.689, 2.547, 20.619], [6.317, 5.866, 20.984], [2.22, 5.934, 24.533], [0.85, 2.434, 23.052], [9.912, 9.434, 24.584], [4.985, 0.685, 22.766], [3.847, 7.491, 18.8], [4.813, 2.654, 18.71], [0.568, 9.509, 17.172], [10.234, 7.684, 22.769], [1.903, 0.443, 17.086], [4.986, 7.683, 22.771], [3.536, 9.638, 20.127], [10.236, 4.185, 22.768], [10.498, 9.277, 19.067], [2.22, 2.435, 24.525], [6.385, 9.448, 20.889], [8.766, 4.183, 24.161], [6.103, 2.434, 23.062], [7.51, 4.122, 20.472], [9.912, 5.934, 24.584], [4.975, 5.886, 19.381], [1.21, 7.55, 18.895], [4.985, 4.183, 22.77], [2.261, 0.682, 22.57], [9.727, 5.954, 17.067], [0.851, 5.935, 23.058], [2.22, 9.438, 24.531], [3.513, 4.182, 24.158], [7.47, 2.437, 24.54], [7.513, 4.18, 22.577], [1.542, 0.956, 15.127], [2.379, 4.277, 20.442], [10.368, 6.028, 18.91], [7.513, 0.69, 22.577], [1.08, 2.476, 20.879], [7.512, 7.684, 22.576], [4.66, 9.433, 24.581], [3.514, 0.682, 24.156], [8.84, 5.567, 20.118], [6.1, 5.933, 23.06], [8.866, 10.278, 19.729], [3.514, 7.682, 24.159], [7.47, 9.438, 24.531], [3.606, 5.964, 20.855], [2.263, 4.186, 22.572], [1.022, 9.25, 20.91], [8.765, 7.684, 24.16], [9.914, 2.433, 24.581], [10.234, 0.684, 22.766], [9.115, 7.811, 18.784], [6.227, 4.242, 18.969], [4.661, 2.432, 24.584], [0.849, 4.195, 18.929], [3.102, 1.615, 18.342], [2.598, 0.881, 20.435], [7.47, 5.935, 24.533], [8.625, 2.554, 19.723], [6.342, 2.438, 20.966], [2.263, 7.684, 22.575], [0.85, 9.434, 23.056], [8.766, 0.684, 24.16], [2.211, 0.178, 12.656], [8.635, 0.123, 14.581], [7.688, 7.657, 20.41], [7.707, 7.161, 16.981], [6.348, 7.283, 18.782], [6.135, 0.586, 15.661], [0.205, 4.124, 14.169], [2.158, 2.694, 13.289], [5.563, 9.827, 11.25], [5.826, 0.746, 18.819], [3.599, 9.854, 17.026], [9.707, 2.077, 15.169], [6.651, 6.256, 13.533], [0.743, 6.727, 15.162], [4.334, 3.312, 12.914], [3.65, 4.41, 18.799], [1.021, 0.621, 19.111], [6.707, 5.363, 16.099]]}, "structure_after_r2SCAN": {"cell_angstrom": [10.5, 10.5, 30.0], "elements": "Si O O O O O O O O O Si O Si O O Si Si Si O O O O Si O O O O O Si O O Si O O O Si Si O O O O O O O O Si O Si O O Si Si Si O Si Si Si Si O O Si O O Si O O O Si O O Si O O O Hf Hf Hf O O Hf Hf O O O O Hf O O O Hf O O Hf O O O Hf O O Hf Hf Hf O Hf O O O O Hf O Hf O O O Hf Hf O O O O Hf O Hf O Hf O O O O Hf O O O O O O O Hf O O O O Hf Hf O O Y Y O Ba O O Ba O O Y Ba Ba Y O O O", "tags": "101111111000101100001001001001001111110001001000101111111000110011000111211211111111222211121212121221211221222221112122212122121222112111211222111111111111111111", "positions_angstrom": [[8.763, 5.287, 10.84], [1.604, 3.578, 8.826], [9.096, 1.546, 9.882], [1.406, 4.045, 11.483], [7.68, 2.666, 15.837], [8.18, 9.614, 9.993], [7.67, 7.978, 14.94], [7.492, 4.681, 11.51], [9.775, -0.01, 11.843], [5.848, 6.997, 9.188], [1.526, 3.075, 7.292], [8.261, 9.441, 5.561], [10.171, 1.327, 11.08], [1.726, 1.472, 7.227], [10.403, 8.246, 10.88], [0.595, 6.858, 11.343], [8.939, 3.014, 6.207], [4.393, 4.19, 7.234], [9.164, 0.213, 7.684], [5.529, 4.785, 6.176], [4.121, 1.054, 13.994], [5.599, 0.946, 6.39], [9.341, 0.075, 6.067], [1.181, 1.235, 10.467], [7.541, 5.536, 7.746], [2.897, 3.779, 6.629], [5.854, 3.443, 14.162], [0.413, 10.182, 5.805], [8.28, 0.438, 9.005], [3.807, 5.198, 13.023], [4.138, 5.215, 8.467], [7.196, 8.347, 6.193], [1.129, 6.084, 9.971], [8.054, 8.704, 12.451], [3.391, 7.718, 8.535], [2.526, 0.962, 13.864], [2.985, 9.239, 8.793], [9.855, 5.949, 11.916], [1.435, 9.415, 8.045], [3.192, 10.084, 6.157], [8.231, 4.339, 5.504], [10.126, 2.389, 12.3], [5.116, 2.912, 7.93], [6.744, 0.899, 8.72], [8.369, 6.639, 9.924], [7.1, 5.345, 6.186], [7.702, 2.66, 7.231], [7.386, 6.855, 8.689], [2.862, 9.658, 10.332], [7.171, 6.848, 5.506], [0.861, 4.47, 9.989], [4.295, 6.577, 9.249], [0.812, 3.384, 12.869], [9.74, 4.304, 9.919], [2.518, 0.574, 11.126], [9.12, 9.137, 11.292], [8.697, 8.936, 14.115], [1.708, 10.411, 6.788], [7.702, 8.119, 7.723], [9.097, 1.572, 5.416], [6.298, 3.546, 15.755], [10.164, 8.361, 14.015], [4.488, 10.1, 8.386], [6.295, 1.896, 7.528], [3.845, 6.38, 10.739], [3.854, 1.457, 11.169], [5.653, 8.899, 6.211], [4.717, 10.113, 6.777], [10.487, 3.394, 6.718], [4.457, 7.78, 12.818], [3.478, 6.608, 12.317], [1.856, 6.971, 12.364], [4.244, 5.584, 24.503], [0.66, 5.603, 20.813], [4.658, 8.873, 18.456], [5.682, 9.087, 22.976], [10.033, 1.896, 19.004], [-0.163, 1.586, 17.058], [5.172, 2.714, 16.644], [6.933, 0.439, 20.207], [2.104, 7.386, 20.361], [6.134, 8.843, 17.166], [3.321, 2.259, 20.51], [5.864, 5.531, 20.91], [1.802, 5.586, 24.452], [0.432, 2.086, 22.971], [9.494, 9.086, 24.503], [4.568, 0.337, 22.685], [3.464, 7.203, 18.779], [4.447, 2.376, 18.553], [0.306, 9.141, 17.061], [9.816, 7.336, 22.688], [1.671, 0.109, 17.028], [4.569, 7.335, 22.69], [3.196, 9.31, 20.166], [9.818, 3.837, 22.687], [10.159, 8.975, 18.953], [1.802, 2.086, 24.444], [6.099, 9.146, 20.658], [8.348, 3.834, 24.08], [5.685, 2.086, 22.981], [7.082, 3.803, 20.406], [9.494, 5.585, 24.503], [4.533, 5.547, 19.298], [0.834, 7.179, 18.79], [4.568, 3.835, 22.689], [1.843, 0.334, 22.489], [9.41, 5.804, 17.003], [0.433, 5.587, 22.977], [1.802, 9.09, 24.45], [3.096, 3.833, 24.077], [7.053, 2.088, 24.459], [7.096, 3.831, 22.496], [1.544, 0.73, 15.092], [1.943, 3.917, 20.335], [9.971, 5.663, 18.871], [7.095, 0.341, 22.496], [0.69, 2.077, 20.795], [7.095, 7.336, 22.495], [4.243, 9.085, 24.5], [3.096, 0.334, 24.075], [8.396, 5.259, 20.024], [5.682, 5.584, 22.979], [8.717, 10.374, 19.42], [3.097, 7.334, 24.078], [7.052, 9.089, 24.45], [3.162, 5.598, 20.768], [1.846, 3.837, 22.491], [0.585, 8.871, 20.818], [8.347, 7.335, 24.079], [9.496, 2.084, 24.5], [9.816, 0.335, 22.685], [8.715, 7.587, 18.805], [5.805, 3.932, 18.902], [4.243, 2.083, 24.503], [0.351, 3.789, 18.9], [2.79, 1.346, 18.189], [2.282, 0.571, 20.408], [7.053, 5.587, 24.452], [8.198, 2.327, 19.619], [5.97, 2.091, 20.903], [1.845, 7.335, 22.494], [0.433, 9.086, 22.975], [8.348, 0.335, 24.08], [2.143, 0.004, 12.604], [8.496, 0.015, 14.502], [7.252, 7.23, 20.346], [7.397, 6.973, 16.932], [5.942, 6.894, 18.668], [6.069, 0.302, 15.756], [0.193, 3.928, 14.215], [2.169, 2.509, 13.292], [5.47, 9.702, 11.636], [5.489, 0.529, 18.751], [3.332, 9.482, 17.072], [9.542, 1.96, 15.12], [6.563, 6.018, 13.489], [0.771, 6.851, 15.56], [4.315, 3.086, 12.799], [3.204, 4.103, 18.668], [0.818, 0.228, 19.018], [6.463, 5.138, 16.048]]}, "run_times": ["melt and quench of 2 cells with the learned potential PET-MAD, 64 runs (162 atoms): 2,029 to 4,530 s each on 4 vCPUs (AMD EPYC, Intel Xeon).", "r²SCAN relaxation, 128 runs (162 atoms): 105 to 1,453 s each on 16 vCPUs (AMD EPYC, Intel Xeon).", "HSE06 single point, 4 runs (162 atoms): 361 to 460 s each on 16 vCPUs (AMD EPYC)."]}